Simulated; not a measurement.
{"formula": "InSbS3", "space_group": "Pnma", "property": "effective masses", "method": {"name": "r²SCAN+rVV10 without spin–orbit coupling or phonons, as the bare bands' conductivity masses, averaged over each edge's carriers at 300 K", "program": "The DFT code and BoltzTraP2 26.3.1", "known_error": "In our tests against HSE06 with spin–orbit coupling, r²SCAN's mean masses were 8% off for the electrons of 12 semiconductors and 13% off for the holes of nine, which were mostly too light."}, "notes": ["A carrier's mass is the harmonic mean over directions.", "The distance to the next band is the least at one k-point, among the states within 0.1 eV of the edge.", "Spin–orbit coupling on its heavy atoms can change the masses markedly.", "Coordinates of k are in the reciprocal axes of the conventional cell.", "The remaining notes are on the crystal's structure and ground state.", "The gap in r²SCAN+rVV10 is typically 20 to 30% too narrow, by our tests."], "caution": "The crystal's structure or ground state is in some doubt; see the notes after the results.", "values": {"electron_mass_mₑ": 0.45, "electron_masses_by_direction_mₑ": {"along b": 0.21, "along c": 0.71, "along a": 2.0}, "electron_density_of_states_mass_mₑ": 0.78, "effective_density_of_conduction_states_at_300_K_per_cm3": 1.7e+19, "conduction_bottom_at": "Γ", "distance_to_the_next_conduction_band_eV": 0.28, "hole_mass_mₑ": 1.4, "hole_masses_by_direction_mₑ": {"along b": 0.83, "along c": 1.4, "along a": 3.2}, "hole_density_of_states_mass_mₑ": 4.7, "effective_density_of_valence_states_at_300_K_per_cm3": 2.5e+20, "valence_top_at": "near k = (0.22, 0.12, 0)", "distance_to_the_next_valence_band_eV": 0.0}, "structure": {"cell": {"a": 9.325, "b": 3.824, "c": 13.277}, "sites": [["In", "4c", 0.1526, 0.25, 0.0438], ["Sb", "4c", 0.0268, 0.25, 0.6505], ["S", "4c", 0.001, 0.25, 0.8833], ["S", "4c", 0.1587, 0.25, 0.484], ["S", "4c", 0.3095, 0.25, 0.2082]], "relaxed_in": "r²SCAN+rVV10", "starting_structure": "a calculated one from the Materials Project"}, "ground_state": {"method": "r²SCAN+rVV10", "program": "dft", "energy_above_hull_meV_per_atom": 0, "magnetic_order": "none"}, "notes_on_the_results": {"notes": ["The remaining notes are on the crystal's structure and ground state.", "Learned potentials relaxed some other structures of this formula and put them higher, and DFT didn't calculate them, so one may still be lower."]}, "run_times": {"this_property": ["r²SCAN+rVV10 single point with band energies, 6 runs (20 atoms, 20 k-points): from 13 s (bands at 36 k-points) to 92 s (bands at 320 k-points) on 16 vCPUs, summing to 6.4 min.", "r²SCAN+rVV10 single point with band energies (20 atoms, 20 k-points, bands at 1 k-point): 28 s on 4 vCPUs (Intel Xeon).", "BoltzTraP2, band interpolation and Boltzmann transport (20 atoms, 14 bands, 697 irreducible k-points): 21 s on 4 vCPUs (AMD EPYC).", "Together these used 1.8 vCPU-hours."]}}